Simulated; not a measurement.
{"title": "Selective deposition: binding and first reactions of MoCl₅ [molybdenum pentachloride] on bare tetragonal W₂N(001), of the β-Mo₂N type", "notation": "A star marks what is bound to the surface.", "series": [{"series": "Selective deposition: MoCl₅ [molybdenum pentachloride] on each surface", "what_changes": "the surface"}, {"series": "Selective deposition: each precursor on bare tetragonal W₂N(001), of the β-Mo₂N type", "what_changes": "the precursor"}], "method": {"slab": "The slab was cut from the bulk crystal, with 4 atomic layers. The lowest 2 are held at the bulk's places. The best arrangements from annealing with the learned potential PET-MAD-S were at most 0.01 eV lower in DFT. For this record DFT relaxed all but the 48 held atoms of the slab's 96 (W₆₄N₃₂), in a periodic cell of 12.10 by 12.10 Å at 90° (1.46 nm²) that is 25 Å high.", "dft": "Plane-wave PAW DFT, with a cutoff of 510 eV (around which the plane waves fade out), a 3×3 mesh of k-points centred on Γ, Gaussian smearing of 0.2 eV and a dipole correction. Each gas is one molecule in a box, at the same cutoff. Structures were converged on r²SCAN+rVV10's own forces, to 0.03 eV/Å unless a doubt says otherwise, by our optimiser, in which a learned potential only chooses the next point. Each energy is then a single point with a search for lower electronic states, magnetic ones included. The values in optB88-vdW, rev-vdW-DF2 and RPBE are such single points on r²SCAN+rVV10's structures, and not those methods' own minima or saddles. RPBE has no dispersion term, so can put a state that dispersion binds, as it does a large adsorbed molecule, far too high.", "search_for_poses": "Poses of the whole molecule were proposed by the learned potential PET-MAD-S 1.6.0 and another learned potential, from 208 starts and by brief heating. DFT relaxed 6 of the lowest. The bound state is the lowest that stayed whole, of those and of the reactions' own starts, and a lower one may exist.", "search_for_reactions": "The sorts of reaction were chosen by rule, from the molecule's groups and the face's sites. Each was searched with the potential PET-MAD (PET-MAD-S 1.6, learned from r²SCAN without spin), with D3(BJ) added, from many docked starts at a few sites of each kind and from the lowest poses, by climbing from half-made bonds and by driving them. DFT followed the likeliest paths of the likeliest sorts, going by their tops and by how firmly their products are held. A product is its own path's, and a lower one may lie at another site. A saddle has a negative curvature in DFT, and was followed down on both sides. No barrier was searched for between the gas, the bound state and a path's own start. A lower path, or another reaction altogether, may exist.", "warnings": "The optimiser's points go through the program's interface for dynamics, which can warn of a trajectory's energy whenever the search jumps to an unrelated structure. A real change of electronic state at a given structure shows against its single point, and is then listed as a doubt.", "states": "All of these are r²SCAN+rVV10's, unless a key names another method. An atom's number is its place in the cell, and a bonded neighbour is any atom within about 1.3 times the sum of the covalent radii, which at a saddle can be a mere contact. Energies count from the surface before the step, with any arriving gas far away. An imaginary wavenumber is from DFT's curvature along a direction that the optimiser's model gave, so its size is a lower limit. Atoms' moments are Hirshfeld's. Where a molecule has no bound empty level, its LUMO is a state of its box. A d band's centre is taken from 10 eV below the Fermi level to 5 eV above. The dipole is the whole cell's, and is positive where its positive end is on top. Lists of vibrations hold the other atoms still, and so can give a smaller imaginary one. Positions are those of the molecule and the atoms that hold it, with the vacuum along +z."}, "known_errors": ["This method's transition states missed our check against measurements: r²SCAN+rVV10 put 18 of 19, mostly of small molecules on silicon and metals, lower against the gas than experiments do, and was off by 0.38 eV on average (76% of their mean size, or 3.7 decades in a rate at 250 °C), and rev-vdW-DF2 by 0.30 eV (59%). A second check judged r²SCAN+rVV10's mean errors by pass marks that we fixed beforehand. Its measurements are mostly of small molecules, and its desorptions mostly of weakly bound ones, near 200 K. The 55 free-energy barriers to desorption from metals were 22% off, mostly too high, which passes, but is no better than guessing one value for all (rev-vdW-DF2 was 30% off, mostly too low, and misses). Without Au and Ag r²SCAN+rVV10's error is 32%, which would miss. The 31 on bare oxides and graphite were 18% off, which passes (rev-vdW-DF2 was 29% off, and misses). The 20 prefactors of desorption were 1.5 decades off, mostly too high, which only just passes, but is no better than guessing one value for all. The 16 free-energy barriers to a first reaction on metals were 26% off, mostly too low, which misses (rev-vdW-DF2 was 26% off, mostly too low, and misses). The 14 free-energy barriers to a layer's decomposition on metals were 51% off, mostly too high, which misses, and is no better than guessing one value for all (rev-vdW-DF2 was 50% off, and misses). The worst was four times too high, in a perfect layer that left its fragments no free site, and 3 more layers gave no value. The 10 chances that a precursor reacts at a collision were 4.2 decades off, too high in 8, which misses, and is no better than guessing one value for all (rev-vdW-DF2 was 4.0 decades off, too high in 8, and misses). About half of those references are our estimates from the dose that saturates a face, whereas the calculation is for its best site. The 12 chances that H₂ or CH₄ reacts at a collision with a metal were 1.6 decades off, too high in 12, which passes (rev-vdW-DF2 was 1.0 decades off, too high in 10, and passes). The 43 full layers' densities were 27% off, which misses. On metals the outcome was right for 42 of 43 molecules that react on heating, and 18 of 27 that leave whole, which misses. Another 5 of its slowest cases hadn't ended. No rate was checked for a precursor of Mo, Ru or Hf, on a native oxide, or for any precursor on a layer.", "In r²SCAN+rVV10, 39 bound states moved by 0.02 eV on average (1% of the binding), and by 0.2 eV at most. The tops of 34 fastest reactions moved by 0.11 eV (11% of the barrier): four were lower by 0.1 to 0.5 eV, and three were higher, the worst by 0.8 and 1.2 eV. Once a slower reaction's top fell by 0.5 eV, which made it the fastest. Both searches share their potentials and their rules for sites, so they can miss the same path.", "Outside the rates, energies are electronic ones, extrapolated to no smearing, with no zero-point, thermal or entropy terms and no spin–orbit coupling. They hold for this slab and coverage, and the slab's size wasn't varied for this case.", "The face is one ideal slab, without steps, defects or impurities other than any that its description names, and it carries one such molecule in each cell.", "These are calculated steps on ideal slabs, and no forecast of whether or where a film grows, even where the methods agree. A rule that we built on such steps called 22 of 50 published cases of selective deposition rightly (44%), where always saying “no selectivity” gets 25.", "The W₂N(001) slab isn't in its lowest form. The values here count from the slab as it was prepared, unless they say otherwise."], "doubts": ["This ordered crystal is a model of the cubic phase, whose N atoms are disordered."], "binding": {"value": {"quantity": "adsorption energy, which is negative where it binds. With its sign turned it's the barrier to desorption, if none lies in the way of adsorption", "eV": {"r²SCAN+rVV10": -8.21, "optB88-vdW": -7.12, "rev-vdW-DF2": -7.15, "RPBE": -5.16}, "agreement": "The slab's 3 methods with dispersion agree on the sign, and span 1.09 eV, or 13% of r²SCAN+rVV10's value. RPBE, without dispersion, has the same sign as r²SCAN+rVV10."}, "relaxed_poses_above_the_lowest_in_r²SCAN+rVV10_eV": "0.00, 0.20 (it reacted), 0.75, 0.75, 0.76, 0.84. These are the relaxations' own energies, before any search for a lower magnetic state.", "held_by": "4 bonds between its Cl and the face's W", "shortest_distances_Å": {"its Cl to the face's W": 2.41}, "its_most_stretched_bond": "Mo–Cl, by 11%", "states": {"the surface alone": {"bonded_neighbours_Å": {"W90": "N61 2.01, N85 2.15, N86 2.16", "W91": "N58 2.01, N87 2.15, N82 2.16"}, "bader_charges_e": {"W90": 1.0, "W91": 1.0}, "moments_muB": {"cell": 0.0, "W90": -0.01, "W91": -0.01}, "work_function_eV": 3.89, "d_band_centres_from_the_fermi_level_eV": {"W90": -0.7, "W91": -0.7}, "cell's_moment_by_method_muB": {"r²SCAN+rVV10": 0.0, "rev-vdW-DF2": 0.0, "optB88-vdW": 0.0, "RPBE": 0.0}, "dipole_e_Å": 0.44}, "the free molecule": {"bonded_neighbours_Å": {"Mo97": "Cl102 2.22, Cl101 2.24, Cl98 2.24, Cl100 2.31, Cl99 2.31", "Cl101": "Mo97 2.24", "Cl102": "Mo97 2.22"}, "bader_charges_e": {"Mo97": 2.08, "Cl101": -0.39, "Cl102": -0.38}, "moments_muB": {"molecule": 1.0, "Mo97": 0.79}, "homo_lumo_gap_eV": {"r²SCAN+rVV10": 0.49}}, "the bound molecule": {"bonded_neighbours_Å": {"W90": "N61 2.08, N86 2.08, N85 2.37, Cl102 2.41", "W91": "N58 2.08, N82 2.08, N87 2.37, Cl101 2.41", "Mo97": "Cl98 2.38, Cl99 2.45, Cl100 2.45, Cl102 2.46, Cl101 2.47", "Cl101": "W91 2.41, Mo97 2.47", "Cl102": "W90 2.41, Mo97 2.46"}, "bader_charges_e": {"W90": 1.14, "W91": 1.14, "Mo97": 1.29, "Cl101": -0.58, "Cl102": -0.58, "sum over the atoms from the gas": -1.58}, "moments_muB": {"cell": 1.06, "W90": -0.03, "W91": -0.03, "Mo97": 1.13, "Cl101": 0.04, "Cl102": 0.04}, "work_function_eV": 4.95, "dipole_e_Å": -0.42}}, "vibrations": {"method": "r²SCAN+rVV10, harmonic, with imaginary wavenumbers written as negative", "moving_atoms": "Cl5Mo", "zero_point_energy_less_the_reactants_eV": 0.05, "wavenumbers_per_cm": [338, 310, 300, 299, 289, 256, 252, 239, 222, 167, 154, 150, 140, 134, 119, 104, 69, 64]}, "positions_Å": "N58 4.56 4.57 10.08; N61 7.55 1.49 10.08; W73 4.59 1.46 12.04; W74 7.51 4.59 12.04; N82 2.89 2.98 12.32; N85 6.06 -0.05 12.12; N86 9.21 3.07 12.33; N87 6.04 6.10 12.12; W90 7.64 1.71 12.14; W91 4.46 4.34 12.14; Mo97 6.05 3.03 14.22; Cl98 6.04 3.03 16.60; Cl99 7.68 4.83 14.44; Cl100 4.41 1.22 14.44; Cl101 4.31 4.75 14.51; Cl102 7.79 1.31 14.51"}, "notes_on_the_binding": ["In optB88-vdW the atoms' moments differ much from r²SCAN+rVV10's in the surface alone and the bound molecule.", "In rev-vdW-DF2 the atoms' moments differ much from r²SCAN+rVV10's in the surface alone and the bound molecule.", "In RPBE the atoms' moments differ much from r²SCAN+rVV10's in the surface alone and the bound molecule."], "reactions": [{"sort": "scission of its Mo–Cl bond", "equation": "MoCl₅ → MoCl₃* + Cl* + Cl*, in which further bonds part too (path 1 of 2)", "reacting_bonds": {"where_the_path's_search_began": "over one W atom", "bonds_to_break": ["Mo97–Cl101"], "pairs_that_the_search_drew_together": ["Mo97–W91", "Cl101–W91"]}, "outcome": "One saddle was found on the path. The product has a lower form, which a learned potential found and DFT relaxed, and the way to it wasn't calculated. The reaction energy is that form's.", "doubts": ["Some of these results are doubtful; see the notes after them."], "values": [{"quantity": "barrier, from the bound molecule to the highest saddle", "eV": {"r²SCAN+rVV10": 0.39, "optB88-vdW": 0.38, "rev-vdW-DF2": 0.38, "RPBE": 0.44}, "agreement": "The slab's 3 methods with dispersion span 0.01 eV, or 3% of r²SCAN+rVV10's value."}, {"quantity": "energy of the highest saddle, from the reactants apart", "eV": {"r²SCAN+rVV10": -7.82, "optB88-vdW": -6.74, "rev-vdW-DF2": -6.77, "RPBE": -4.72}, "agreement": "The slab's 3 methods with dispersion agree on the sign, and span 1.08 eV, or 14% of r²SCAN+rVV10's value. RPBE, without dispersion, has the same sign as r²SCAN+rVV10."}, {"quantity": "reaction energy with all the products on the surface, from the reactants apart", "eV": {"r²SCAN+rVV10": -8.47, "optB88-vdW": -7.43, "rev-vdW-DF2": -7.48, "RPBE": -5.34}, "agreement": "The slab's 3 methods with dispersion agree on the sign, and span 1.04 eV, or 12% of r²SCAN+rVV10's value. RPBE, without dispersion, has the same sign as r²SCAN+rVV10."}], "notes": ["In the potential, 8 of the 35 paths that were found reached the product with no saddle.", "In optB88-vdW the atoms' moments differ much from r²SCAN+rVV10's in the surface before the step, the path's start, the saddle, the path's end and the settled product.", "In rev-vdW-DF2 the atoms' moments differ much from r²SCAN+rVV10's in the surface before the step, the path's start, the saddle, the path's end and the settled product.", "In RPBE the atoms' moments differ much from r²SCAN+rVV10's in the surface before the step, the path's start, the saddle, the path's end and the settled product."], "states": [{"state": "the path's start", "is": "a minimum", "energy_eV": -8.21, "lengths_Å": {"Mo97–Cl101": 2.46, "Mo97–W91": 2.93, "Cl101–W91": 2.41}, "bonded_neighbours_Å": {"W91": "N82 2.08, N58 2.08, N87 2.38, Cl101 2.41", "Mo97": "Cl98 2.38, Cl100 2.45, Cl99 2.45, Cl102 2.46, Cl101 2.46", "Cl101": "W91 2.41, Mo97 2.46"}, "bader_charges_e": {"W91": 1.14, "Mo97": 1.29, "Cl101": -0.58, "sum over the atoms from the gas": -1.58}, "moments_muB": {"cell": 1.04, "W91": -0.03, "Mo97": 1.12, "Cl101": 0.04}, "work_function_eV": 4.95, "dipole_e_Å": -0.42, "other_bonds_since_the_reactants": "W73–Cl100, W74–Cl99 and W90–Cl102 formed"}, {"state": "the saddle", "is": "a saddle", "energy_eV": -7.82, "lengths_Å": {"Mo97–Cl101": 3.08, "Mo97–W91": 2.8, "Cl101–W91": 2.45}, "imaginary_wavenumber_per_cm": 105, "bonded_neighbours_Å": {"W91": "N82 2.05, N58 2.06, N87 2.47, Cl101 2.45, Mo97 2.80", "Mo97": "Cl98 2.35, Cl99 2.43, Cl100 2.46, Cl102 2.46, W91 2.80", "Cl101": "W91 2.45, W75 2.83"}, "bader_charges_e": {"W91": 1.13, "Mo97": 1.19, "Cl101": -0.61, "sum over the atoms from the gas": -1.7}, "moments_muB": {"cell": 0.79, "W91": -0.05, "Mo97": 0.99, "Cl101": 0.0}, "work_function_eV": 4.84, "dipole_e_Å": -0.34, "other_bonds_since_the_reactants": "W73–Cl100, W74–Cl99, W75–Cl101 and W90–Cl102 formed"}, {"state": "the path's end", "is": "a minimum", "energy_eV": -8.35, "lengths_Å": {"Mo97–Cl101": 3.62, "Mo97–W91": 2.69, "Cl101–W91": 2.55}, "bonded_neighbours_Å": {"W91": "N82 2.04, N58 2.08, N87 2.50, Cl101 2.55, Mo97 2.69", "Mo97": "Cl98 2.35, Cl100 2.44, Cl99 2.44, W90 2.68, W91 2.69", "Cl101": "W75 2.55, W91 2.55"}, "bader_charges_e": {"W91": 1.15, "Mo97": 0.88, "Cl101": -0.62, "sum over the atoms from the gas": -2.06}, "moments_muB": {"cell": 0.61, "W91": -0.06, "Mo97": 0.54, "Cl101": 0.0}, "work_function_eV": 4.86, "dipole_e_Å": -0.37, "other_bonds_since_the_reactants": "W73–Cl100, W74–Cl99, W75–Cl101, W76–Cl102, W90–Mo97 and W90–Cl102 formed, and Mo97–Cl102 parted"}, {"state": "the settled product", "bonded_neighbours_Å": {"W91": "N82 2.10, N58 2.13, N87 2.31, Mo97 2.50", "Mo97": "Cl98 2.34, Cl99 2.41, Cl100 2.42, W91 2.50, W90 2.90", "Cl101": "W92 2.50, W75 2.60"}, "bader_charges_e": {"W91": 0.92, "Mo97": 0.89, "Cl101": -0.61}, "moments_muB": {"cell": -0.64, "W91": 0.08, "Mo97": -0.56, "Cl101": 0.0}, "work_function_eV": 4.89, "dipole_e_Å": -0.39}], "vibrations_at_its_top": {"method": "r²SCAN+rVV10, harmonic, with imaginary wavenumbers written as negative", "moving_atoms": "Cl5MoW", "zero_point_energy_less_the_reactants_eV": 0.03, "wavenumbers_per_cm": [349, 301, 294, 283, 269, 259, 244, 227, 166, 157, 153, 150, 142, 132, 122, 116, 112, 104, 68, 60, -100]}, "positions_Å": {"the saddle": "N58 4.56 4.57 10.10; W73 4.58 1.45 12.03; W74 7.53 4.60 12.00; W75 4.56 7.44 11.98; N82 2.88 3.00 12.34; N87 6.13 6.12 12.01; W90 7.63 1.72 12.15; W91 4.42 4.35 12.14; Mo97 6.02 3.20 14.13; Cl98 5.73 3.46 16.45; Cl99 7.70 4.93 14.38; Cl100 4.40 1.36 14.43; Cl101 4.22 5.69 14.18; Cl102 7.68 1.44 14.56", "the settled product": "N58 4.53 4.56 10.07; W73 4.57 1.43 11.97; W74 7.55 4.57 11.98; W75 4.65 7.55 11.99; W76 7.56 -1.37 11.96; N82 2.91 3.05 12.30; N87 6.08 6.06 12.03; W90 7.67 1.69 12.18; W91 4.56 4.33 12.19; W92 7.62 7.78 12.12; Mo97 5.89 3.14 13.94; Cl98 5.40 3.56 16.19; Cl99 7.62 4.76 14.37; Cl100 4.43 1.25 14.35; Cl101 6.09 8.07 14.09; Cl102 7.97 -0.03 14.07"}, "notes_on_the_results": {"doubts": ["By the path's end, W76–Cl102, W90–Mo97 and W90–Cl102 formed, and Mo97–Cl102 parted too. The energies include that."]}}, {"sort": "scission of its Mo–Cl bond", "equation": "MoCl₅ → MoCl₄* + Cl* (path 2 of 2)", "reacting_bonds": {"where_the_path's_search_began": "with the molecule's Mo brought to a W atom bonded to two N, and its Cl to a W atom bonded to three N", "bonds_to_break": ["Mo97–Cl98"], "pairs_that_the_search_drew_together": ["Mo97–W78", "Cl98–W67"]}, "outcome": "No barrier was found along this path. DFT followed it downhill to the reacted state. It starts 1.34 eV below the reactants apart, with the gas's nearest atom 3.7 Å from one of the surface's. The product has a lower form, which a learned potential found and DFT relaxed, and the way to it wasn't calculated. The reaction energy is that form's.", "doubts": ["Some of these results are doubtful; see the notes after them."], "values": [{"quantity": "reaction energy with all the products on the surface, from the reactants apart", "eV": {"r²SCAN+rVV10": -8.01, "optB88-vdW": -6.96, "rev-vdW-DF2": -6.97, "RPBE": -4.68}, "agreement": "The slab's 3 methods with dispersion agree on the sign, and span 1.05 eV, or 13% of r²SCAN+rVV10's value. RPBE, without dispersion, has the same sign as r²SCAN+rVV10."}], "notes": ["In optB88-vdW the atoms' moments differ much from r²SCAN+rVV10's in the surface before the step, the path's end and the settled product.", "In rev-vdW-DF2 the atoms' moments differ much from r²SCAN+rVV10's in the surface before the step, the path's end and the settled product.", "In RPBE the atoms' moments differ much from r²SCAN+rVV10's in the surface before the step, the path's end and the settled product."], "states": [{"state": "the settled product", "bonded_neighbours_Å": {"W67": "N59 2.15, N58 2.16, N34 2.26, W75 2.71, W78 2.77", "W78": "N82 2.06, N83 2.51, Cl102 2.53, W70 2.74, W67 2.77", "Mo97": "N83 2.02, Cl102 2.39, Cl101 2.40, Cl99 2.58, Cl100 2.59", "Cl98": "W94 2.53, W80 2.62"}, "bader_charges_e": {"W67": 0.72, "W78": 0.84, "Mo97": 1.2, "Cl98": -0.64}, "moments_muB": {"cell": 0.86, "W67": 0.0, "W78": -0.05, "Mo97": 0.45, "Cl98": 0.0}, "work_function_eV": 4.34, "dipole_e_Å": 0.07}], "notes_on_the_results": {"doubts": ["The program warned of the electronic state or energy of the path's start (density in vacuum).", "The program warned of the electronic state or energy of the settled product (unconfirmed state)."]}}], "rates": {"about": "Rates are by transition-state theory, from each named method's energies on r²SCAN+rVV10's structures, with a value for each temperature. The spread is the range of the methods' logarithms. rev-vdW-DF2 and optB88-vdW are close kin, so their agreement shows little. Gases are ideal, with their translation, rigid rotation, symmetry number and spin. Calculated vibrations are r²SCAN+rVV10's harmonic ones, of the whole molecule and of the surface's light atoms that it engages. A small imaginary one counts as real, and any under 50 cm⁻¹ is raised to that. Every site is taken to cover 0.2 nm², to match the calculated one, to ignore its neighbours and to trap each molecule that strikes it while it's empty. Desorption follows from that by detailed balance. “At once” marks a constant over kT/h, about 10¹³ s⁻¹, where this theory fails and no spread is given. A reaction's rate is how fast an unreacted site is converted for good, if that were its only reaction. A product can fall back until its by-product leaves, or until a further step uses it up, which is assumed to take a second. Only the time that a site spends unreacted is counted, so a rate can exceed that step's. The rate includes the wait for a molecule, so it can't exceed the collisions, and methods that all reach that limit may still differ on the barrier. Tunnelling, other conformers and a weakly bound molecule's free gliding are left out, so the spread isn't the whole error. These are single steps on an ideal face, and not rates of growth.", "celsius": [150, 250, 350, 450], "gas_pressure_Pa": 10, "log10_collisions_with_a_site_per_second": [4.2, 4.1, 4.1, 4.1], "the_whole_molecule": {"vibrations": "calculated", "entropy_of_adsorption_J_per_mol_K_at_250_C_and_1_bar": -224, "desorption": {"log10_prefactor_per_second_at_250_C": 19.6, "arrhenius_activation_energy_eV_at_250_C": {"r²SCAN+rVV10": 8.1, "rev-vdW-DF2": 7.04, "optB88-vdW": 7.01}, "log10_rate_constant_per_second": {"r²SCAN+rVV10": [-76.8, -58.4, -45.9, -36.9], "rev-vdW-DF2": [-64.3, -48.2, -37.3, -29.5], "optB88-vdW": [-63.8, -47.9, -37.0, -29.2], "spread": [13.0, 10.5, 8.9, 7.7]}}, "log10_share_of_sites_taken_if_it_did_not_react": {"r²SCAN+rVV10": [0.0, 0.0, 0.0, 0.0], "rev-vdW-DF2": [0.0, 0.0, 0.0, 0.0], "optB88-vdW": [0.0, 0.0, 0.0, 0.0], "spread": [0.0, 0.0, 0.0, 0.0]}}, "reactions": [{"equation": "MoCl₅ → MoCl₃* + Cl* + Cl*, in which further bonds part too (path 1 of 2)", "note": "By r²SCAN+rVV10 at 150 °C its product mostly falls back, so its rate rests on the assumed further step, and would be higher if that is quicker, as when its parts move apart on the metal or one of them desorbs.", "vibrations": "calculated", "over_its_transition_state_from_the_bound_molecule": {"log10_prefactor_per_second_at_250_C": 13.0, "arrhenius_activation_energy_eV_at_250_C": {"r²SCAN+rVV10": 0.39, "rev-vdW-DF2": 0.38, "optB88-vdW": 0.38}, "log10_rate_constant_per_second": {"r²SCAN+rVV10": [8.3, 9.2, 9.8, 10.2], "rev-vdW-DF2": [8.5, 9.3, 9.9, 10.3], "optB88-vdW": [8.5, 9.4, 9.9, 10.4], "spread": [0.2, 0.2, 0.1, 0.2]}}, "log10_reverse_rate_constant_per_second": {"r²SCAN+rVV10": [4.6, 6.1, 7.1, 7.8], "rev-vdW-DF2": [4.0, 5.6, 6.7, 7.4], "optB88-vdW": [4.1, 5.7, 6.7, 7.5], "spread": [0.6, 0.5, 0.4, 0.4]}, "log10_rate_of_first_reaching_its_product_per_site_per_second": {"r²SCAN+rVV10": [4.2, 4.1, 4.1, 4.1], "rev-vdW-DF2": [4.2, 4.1, 4.1, 4.1], "optB88-vdW": [4.2, 4.1, 4.1, 4.1], "spread": [0.0, 0.0, 0.0, 0.0]}, "log10_rate_per_site_per_second_if_it_were_the_only_reaction": {"r²SCAN+rVV10": [3.6, 3.1, 2.7, 2.4], "rev-vdW-DF2": [4.0, 3.6, 3.2, 2.9], "optB88-vdW": [4.0, 3.6, 3.1, 2.8], "spread": [0.4, 0.5, 0.5, 0.5]}}, {"equation": "MoCl₅ → MoCl₄* + Cl* (path 2 of 2)", "note": "No barrier was found on the path to its product. By r²SCAN+rVV10 at 150 °C its product mostly falls back, so its rate rests on the assumed further step, and would be higher if that is quicker.", "vibrations": "calculated", "log10_rate_per_site_per_second_if_it_were_the_only_reaction": {"r²SCAN+rVV10": [-1.6, -1.2, -0.9, -0.6], "rev-vdW-DF2": [-1.5, -1.1, -0.8, -0.6], "optB88-vdW": [-1.2, -0.8, -0.6, -0.4], "spread": [0.4, 0.4, 0.3, 0.2]}}]}, "run_times": ["placing of the adsorbate's starts, by geometry alone: 3 s on 4 vCPUs (AMD EPYC).", "relaxations with a learned potential, and not DFT, 2 runs (102 atoms): 3 to 28 s each on one shared H100.", "anneals by molecular dynamics, and relaxations with a learned potential, and not DFT, 3 runs (102 atoms): 29 to 53 s each on one shared H100.", "search for poses with the learned potential PET-MAD-S 1.6.0 and D3 (102 atoms): 658 s on 16 vCPUs (Intel Xeon).", "r²SCAN+rVV10 relaxation, with the learned potential PET-MAD choosing the steps (96 atoms): 278 s on 16 vCPUs (AMD EPYC).", "r²SCAN+rVV10 single point, with a search for lower electronic states (96 atoms): 4,082 s on 16 vCPUs (AMD EPYC).", "r²SCAN+rVV10 relaxation of a molecule in the DFT code, with the learned potential PET-MAD choosing the steps (6 atoms): 102 s on 8 vCPUs (AMD EPYC).", "r²SCAN+rVV10 single point of a molecule in the DFT code, with a search for lower electronic states (6 atoms): 49 s on 8 vCPUs (AMD EPYC).", "r²SCAN+rVV10 relaxation, with the learned potential PET-MAD choosing the steps, 8 runs (102 atoms): 2,131 to 9,237 s each on 32 vCPUs (AMD EPYC, Intel Xeon).", "r²SCAN+rVV10 single point, with a search for lower electronic states, 8 runs (102 atoms): 1,363 to 9,810 s each on 32 vCPUs (AMD EPYC, Intel Xeon).", "search for the step's paths with the learned potential PET-MAD and D3(BJ) (102 atoms): 2,210 s on 16 vCPUs (Intel Xeon).", "r²SCAN+rVV10 search for saddles and their ends in the DFT code, with the learned potential PET-MAD choosing the steps, 2 runs (102 atoms): 11,436 to 40,590 s each on 32 vCPUs (AMD EPYC, Intel Xeon).", "rev-vdW-DF2 single point, with a search for lower electronic states, 5 runs (96 to 102 atoms): 226 to 783 s each on 32 vCPUs (AMD EPYC, Intel Xeon).", "optB88-vdW single point, with a search for lower electronic states, 5 runs (96 to 102 atoms): 235 to 643 s each on 32 vCPUs (AMD EPYC, Intel Xeon).", "RPBE single point, with a search for lower electronic states, 5 runs (96 to 102 atoms): 299 to 664 s each on 32 vCPUs (AMD EPYC, Intel Xeon).", "rev-vdW-DF2 single point of a molecule in the DFT code, with a search for lower electronic states (6 atoms): 35 s on 8 vCPUs (AMD EPYC).", "optB88-vdW single point of a molecule in the DFT code, with a search for lower electronic states (6 atoms): 52 s on 8 vCPUs (AMD EPYC).", "RPBE single point of a molecule in the DFT code, with a search for lower electronic states (6 atoms): 34 s on 8 vCPUs (Intel Xeon).", "rev-vdW-DF2 single points on 3 structures in the DFT code, with a search for lower electronic states (102 atoms): 809 s on 32 vCPUs (AMD EPYC).", "optB88-vdW single points on 3 structures in the DFT code, with a search for lower electronic states (102 atoms): 859 s on 32 vCPUs (AMD EPYC).", "RPBE single points on 3 structures in the DFT code, with a search for lower electronic states (102 atoms): 1,421 s on 32 vCPUs (Intel Xeon).", "r²SCAN+rVV10 force constants by finite differences in the DFT code, 4 runs (102 atoms): 4,274 to 7,378 s each on 32 vCPUs (AMD EPYC, Intel Xeon).", "r²SCAN+rVV10 force constants by finite differences in the DFT code (6 atoms): 429 s on 8 vCPUs (AMD EPYC).", "r²SCAN+rVV10 force constants by finite differences in the DFT code, 2 runs (96 atoms): 337 to 713 s each on 16 vCPUs (AMD EPYC, Intel Xeon)."]}